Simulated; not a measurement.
{"formula": "Sr5Mg2In", "space_group": "Pbam", "property": "relaxed structure and formation energy", "method": {"name": "r²SCAN", "program": "dft", "known_error": "On alloys and other crystals with few anions or none in our tests, it missed measured formation enthalpies by 0.05 eV per atom and volumes by 1.5% on average. Its competing phases and elements may have used any of our builds. Put on one zero, their energies agreed within 0.13 meV per atom in nine of ten, but about one magnetic run in fifty ended in another state."}, "notes": ["A learned potential took the relaxation's first steps, and DFT finished it. No distortion of lower symmetry was looked for, except any that an order of spins or orbitals brings, so the crystal may be unstable against one.", "The hull is built from a list of measured and predicted phases of these elements, in the same method. Most of those were relaxed by a learned potential and then loosely by DFT, which in a few left the potential's cell as it was.", "The states at the Fermi level are averaged over about 0.1 eV.", "A label such as Sr1 counts that element's sites, in the structure's order.", "The formation energy is relative to fcc Sr (ferromagnetic in r²SCAN, unlike the real metal; the moments lower that metal by about 8 meV per Sr atom), hcp Mg and tetragonal In.", "Our list of phases has no other structure of this formula, so none was compared."], "values": {"formation_energy_eV_per_atom": -0.147, "energy_above_hull_meV_per_atom": 67, "cohesive_energy_eV_per_atom": 2.0, "band_gap_eV": 0.0, "states_at_fermi_level_per_eV_per_atom": 0.77, "unenhanced_sommerfeld_coefficient_mJ_per_K2_per_mol_of_atoms": 1.83, "density_g_per_cm3": 3.08, "volume_Å3_per_atom": 40.5, "magnetic_order": "none", "dimensions_of_bonding": 3, "is_polar": false, "nearest_neighbours_Å": {"Sr–In": 3.37, "Sr–Mg": 3.63}, "neighbours": {"Sr1": "4 Mg at 3.69 Å, 2 In at 3.79 Å and 8 Sr (4 at 4.16, 2 at 4.19 and 2 at 4.29 Å)", "Sr2": "1 In at 3.37 Å, 4 Mg (2 at 3.63 and 2 at 4.13 Å) and 8 Sr at 3.88 to 4.29 Å", "Sr3": "2 In at 3.51 Å, 4 Mg at 3.65 to 3.99 Å and 7 Sr at 3.86 to 4.22 Å", "Mg": "10 Sr at 3.63 to 4.13 Å", "In": "8 Sr (2 at 3.37, 4 at 3.51 and 2 at 3.79 Å) [cube]"}, "lowest_mixture_of_other_formulas": [{"formula": "Sr28In11", "space_group": "Imm2", "share_of_atoms": 0.443, "formation_energy_eV_per_atom": -0.388, "structure_is_from": "the Materials Project"}, {"formula": "SrMg2", "space_group": "P6_3/mmc", "share_of_atoms": 0.375, "formation_energy_eV_per_atom": -0.111, "structure_is_from": "the Materials Project"}, {"formula": "Sr", "share_of_atoms": 0.182}], "energy_above_that_mixture_meV_per_atom": 67}, "structure": {"cell": {"a": 7.58, "b": 14.605, "c": 5.853}, "sites": [["Sr", "2a", 0, 0, 0], ["Sr", "4g", 0.1279, 0.2788, 0], ["Sr", "4h", 0.1625, 0.6018, 0.5], ["Mg", "4h", 0.1398, 0.8638, 0.5], ["In", "2c", 0, 0.5, 0]], "relaxed_in": "r²SCAN", "before_relaxation": {"source": "a calculated one from the Alexandria database", "space_group": "Pbam", "cell": {"a": 7.554, "b": 14.601, "c": 5.838}, "sites": [["Sr", "2a", 0, 0, 0], ["Sr", "4g", 0.1248, 0.2763, 0], ["Sr", "4h", 0.1647, 0.603, 0.5], ["Mg", "4h", 0.1468, 0.8643, 0.5], ["In", "2c", 0, 0.5, 0]]}}, "notes_on_the_results": {"notes": ["No lower state came from starting with parallel or opposed spins."]}, "run_times": {"relaxation_and_ground_state": ["The learned potential PET-MAD, first guess at the structure, which DFT may not use (16 atoms): 12 s on 4 vCPUs (AMD EPYC).", "r²SCAN single point, 3 runs (16 atoms): from 17 s (64 k-points, light settings) to 74 s (18 k-points, spin-polarised) on 4 vCPUs (AMD EPYC), summing to 1.9 min.", "r²SCAN single point, 7 runs (spin-polarised, light settings): from 14 s (16 atoms, 48 k-points) to 63 s (32 atoms, 32 k-points) on 16 vCPUs (AMD EPYC), summing to 3.4 min.", "r²SCAN relaxation, 2 runs (16 atoms): 18 s (60 k-points, 5 steps) and 21 s (168 k-points, 3 steps) on 16 vCPUs (AMD EPYC).", "r²SCAN single point with band energies (16 atoms, 80 k-points, bands at 102 k-points): 17 s on 16 vCPUs (AMD EPYC).", "Together these used 77 vCPU-minutes."]}}